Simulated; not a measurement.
{"formula": "YScN2", "space_group": "P4/mmm", "property": "refractive index and optical absorption", "method": {"name": "r²SCAN by independent particles, moved to HSE06's gap, without excitons, local fields, phonons or spin–orbit coupling", "program": "dft", "known_error": "In our tests on 54 crystals with direct gaps over 1.2 eV, it missed the refractive index measured below the gap by 3% on average, while Abbe numbers were about a quarter too high, and absorption near the edge was often only half the measured."}, "caution": "Some of these results are doubtful; see the notes after them.", "structure": {"cell": {"a": 3.34, "c": 4.71}, "sites": [["Y", "1a", 0, 0, 0], ["Sc", "1d", 0.5, 0.5, 0.5], ["N", "1b", 0, 0, 0.5], ["N", "1c", 0.5, 0.5, 0]], "relaxed_in": "r²SCAN", "starting_structure": "a calculated one from the Open Quantum Materials Database"}, "values": {"refractive_index_at_long_wavelengths": 2.99, "electronic_permittivity": 8.95, "refractive_index_at_589_nm": 3.24, "refractive_index_at_589_nm_by_polarisation": {"across c": 3.29, "along c": 3.12}, "birefringence_at_long_wavelengths": 0.05, "birefringence_at_589_nm": 0.178, "abbe_number": null, "onset_of_direct_absorption_at_1_per_μm_eV": 1.3, "onset_above_band_gap_eV": 0.31, "onset_of_direct_absorption_at_10_per_μm_eV": 1.75, "direct_absorption_at_589_nm_per_μm": 17, "efficiency_of_an_ideal_solar_cell_0.5_μm_thick_by_direct_absorption_percent": 24.1}, "ground_state": {"method": "r²SCAN", "program": "dft", "energy_above_hull_meV_per_atom": 97, "magnetic_order": "none"}, "notes_on_the_results": {"notes": ["Every transition is moved up by 0.57 eV, which makes the least direct gap 0.99 eV, as in HSE06. That is also its band gap.", "The transition across r²SCAN's least direct gap, at Γ, is weak: its Kane energy 2|p|²/m is 0.10 eV, as a mean over polarisations (0.15 across c and 0.00 along c). That is summed over the 3 transitions within about 0.03 eV of the lowest. The first transition at that point whose mean Kane energy is 1 eV or more lies 0.72 eV higher.", "Direct absorption that is under 1 per μm, but can still matter in a thick piece, begins at the least direct gap of 0.99 eV.", "Some polarisation reaches 1 per μm at 1.28 eV, and at 1.43 eV all of them do, a spread of 0.14 eV. By axis, it is first reached at 1.28 eV across c and 1.43 eV along c.", "Up to 8 eV, the mean ε₂, smoothed by 0.1 eV, has peaks of 6.1 at 3.6 eV and 6.4 at 5.8 eV.", "Light of 589 nm lies above the direct gap, so the index there is the real part of a complex one, which we haven't tested and which can change fast with the wavelength. The mean index doesn't rise from 656 nm to 486, where it is 3.35 and 3.01, so it has no Abbe number.", "Sunlight (AM1.5G) offers 48.7 mA/cm² above the band gap of 0.99 eV, of which a film 500 nm thick on a mirror, with no reflection at its front, absorbs 37.6. With only the radiative loss of a perfect absorber with that gap, a film's efficiency would be 24.1%. That is as uncertain as the absorption near the edge.", "The shift exceeds the gap that it corrects, so the strength of the absorption near the edge is uncertain.", "The onsets share the error of HSE06's gap. In our tests on 27 semiconductors to which it gave under 1 eV, HSE06 missed the measured gap by 0.2 eV on average.", "The remaining notes are on the crystal's structure and ground state.", "Another structure of this formula, one from the Materials Project in space group R-3m, lies 39 meV per atom below the crystal.", "In r²SCAN, a gap as narrow as this crystal's is often half the real one, or less."]}, "run_times": {"this_property": ["HSE06 single point (4 atoms, 256 k-points): 7 s on 16 vCPUs (AMD EPYC).", "r²SCAN single point with independent-particle optics (4 atoms, 576 k-points, 39 bands, k·p interpolation between the k-points): 19 s on 4 vCPUs (AMD EPYC).", "r²SCAN single point with independent-particle optics (4 atoms, 576 k-points, 1 k-point for the optics, 16 empty bands): 7 s on 4 vCPUs (AMD EPYC).", "Together these used 3.6 vCPU-minutes."]}}